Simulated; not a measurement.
{"formula": "Hf(HPO3)2", "space_group": "P-3m1", "property": "orbital make-up of the electronic states", "method": {"name": "r²SCAN+rVV10, with Löwdin's projections of the states", "program": "our DFT code", "known_error": "In our tests on 61 crystals, our DFT code and VASP agreed within 0.05 eV on a centre and 1 point on a share nine times in ten, but another choice of orbitals often changes a share by 10 to 60% of itself, and typically moves a centre by 0.1 eV, or by 0.3 for an early metal's d and 0.7 for a metal's p."}, "notes": ["Our DFT code projects the states on free atoms' orbitals, made orthogonal by Löwdin's method, and our own script averages over energy, so counts and shares are approximate.", "A shell's centre is the mean energy of the middle 80% of its filled states, over all its element's atoms, and its marks are the means around their 10% and 90% points. Its count includes its share of the bonds, so a formally empty shell has one too.", "What a shell has below the lowest energy that is counted, as in the 2s bands of N, O and F, is left out, so its count can be short.", "Energies are from the valence-band top, and states are counted down to −12 eV. A shell may have gaps between its marks, so its centre is a mean and needn't be a level. Weight in a distant band can pull a mark far out, and the centre too.", "The shares of the highest filled and the lowest empty state are means over any states that are degenerate with them. Those within 0.3 eV can differ, since a flatter band nearby can outweigh that state.", "The rest of the states lies in shells that aren't named, such as most elements' outer s, or in no orbital, as between the atoms. Most metals' empty p shells aren't projected on, so their neighbours' counts and shares take in part of that weight.", "These states are calculated without spin–orbit coupling, which would split Hf 5d.", "The remaining notes are on the crystal's structure and ground state.", "The gap in r²SCAN+rVV10 is typically 20 to 30% too narrow, by our tests."], "structure": {"cell": {"a": 5.433, "c": 5.253}, "sites": [["Hf", "1a", 0, 0, 0], ["H", "2d", "1/3", "2/3", 0.4258], ["P", "2d", "1/3", "2/3", 0.6913], ["O", "6i", 0.1787, 0.8213, 0.7759]], "relaxed_in": "r²SCAN+rVV10", "starting_structure": "a calculated one, made by putting other elements into a structure from the Materials Project or the Crystallography Open Database and relaxing it with the learned potential PET-OMat"}, "values": {"filled_shells": {"Hf 5d": {"electrons_per_atom": 1.7, "centre_eV": -3.99, "lower_mark_eV": -7.5, "upper_mark_eV": -1.6}, "H 1s": {"electrons_per_atom": 1.0, "centre_eV": -3.73, "lower_mark_eV": -8.4, "upper_mark_eV": -1.0}, "P 3p": {"electrons_per_atom": 1.4, "centre_eV": -5.29, "lower_mark_eV": -7.0, "upper_mark_eV": -3.1}, "O 2p": {"electrons_per_atom": 5.0, "centre_eV": -2.76, "lower_mark_eV": -6.4, "upper_mark_eV": -0.7}}, "shares_within_0.3_eV_of_the_valence_band_top_percent": {"O 2p": 99, "the rest": 1}, "shares_within_0.3_eV_of_the_conduction_band_bottom_percent": {"Hf 5d": 68, "P 3p": 12, "O 2p": 4, "H 1s": 2, "the rest": 13}, "shares_of_the_highest_filled_state_percent": {"O 2p": 100}, "shares_of_the_lowest_empty_state_percent": {"Hf 5d": 64, "P 3p": 15, "H 1s": 3, "O 2p": 2, "the rest": 15}}, "ground_state": {"method": "r²SCAN+rVV10", "program": "our DFT code", "energy_above_hull_meV_per_atom": 0, "magnetic_order": "none"}, "run_times": {"this_property": ["Our DFT code, r²SCAN+rVV10 single point with density of states (11 atoms, 180 k-points, 1,584-point k-mesh for the density of states): 21 s on 16 vCPUs (Intel Xeon)."]}}